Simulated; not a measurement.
{"formula": "TiAgAl", "space_group": "Cmcm", "property": "plasma frequency and Fermi velocity", "method": {"name": "r²SCAN", "program": "The DFT code and BoltzTraP2 26.3.1", "known_error": "In our tests on 28 metals, its plasma frequencies missed the measured ones by 13% in the median and were mostly too high, most of all in the magnets Fe and FeSn, at 1.7 and 2.6 times the measured."}, "notes": ["BoltzTraP2 interpolated the bands from 342 irreducible k-points. The sums over the Fermi surface are at 300 K, without spin–orbit coupling. The plasma frequency is Drude's, unscreened. All electrons are taken to have one mean free path λ, which isn't calculated. Correlations that make electrons heavier are left out."], "structure": {"cell": {"a": 4.156, "b": 11.805, "c": 3.994}, "sites": [["Ti", "4c", 0, 0.0825, 0.25], ["Ag", "4c", 0, 0.748, 0.25], ["Al", "4c", 0, 0.4187, 0.25]], "relaxed_in": "r²SCAN", "starting_structure": "a calculated one from the Alexandria database"}, "values": {"plasma_frequency_eV": 3.49, "rms_fermi_velocity_1e5_m_per_s": 4.47, "resistivity_times_mean_free_path_1e-16_ohm_m2": 19.3, "lowest_plasma_frequency_eV": 1.97, "highest_plasma_frequency_eV": 4.42, "resistivity_times_mean_free_path_along_best_axis_1e-16_ohm_m2": 13.0, "resistivity_times_mean_free_path_along_worst_axis_1e-16_ohm_m2": 51.0}, "ground_state": {"method": "r²SCAN", "program": "dft", "energy_above_hull_meV_per_atom": 86, "magnetic_order": "none"}, "notes_on_the_results": {"notes": ["The plasma frequency is 4.42 eV along c, 3.62 along a and 1.97 along b, with a root mean square of 3.49. On their own k-mesh, these sums have 0.38 states per eV and atom at the Fermi level.", "The resistivity times λ is 13.0 × 10⁻¹⁶ Ω m² along c, 17.0 along a and 51.0 along b, with a harmonic mean of 19.3."]}, "run_times": {"this_property": ["r²SCAN single point with band energies (6 atoms, 480 k-points, bands at 136 k-points): 13 s on 4 vCPUs (Intel Xeon).", "r²SCAN single point with band energies, 2 runs (6 atoms, 480 k-points): 4 s (bands at 320 k-points) and 9 s (bands at 342 k-points) on 16 vCPUs.", "BoltzTraP2, band interpolation and Boltzmann transport, 2 runs (6 atoms, 6 bands): 3 s (136 irreducible k-points) and 4 s (342 irreducible k-points) on 4 vCPUs (AMD EPYC).", "Together these used 4.8 vCPU-minutes."]}}